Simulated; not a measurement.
{"formula": "V6Ga2C", "space_group": "I4/mmm", "property": "surface energy and work function", "of": {"face": "(1 1 0)", "terminations": ["V4C, with V2Ga2 at 2.03 Å beneath it as cut", "V2Ga2, with V4C at 2.03 Å beneath it as cut"]}, "method": {"name": "r²SCAN on a slab", "program": "dft"}, "notes": ["The cut breaks 28.2 V–Ga (2.68 to 2.88 Å), 28.2 V–V (2.53 to 2.89 Å) and 3.5 V–C (2.04 Å) bonds per nm², for the two new faces together.", "The slab's two sides differ, so its energy and stress are their means, and any pair of numbers is in the order of the terminations.", "The slab is bare and stoichiometric. A learned potential (PET-OMat) chose its cut and starting positions, from which r²SCAN relaxed it, with its middle held."], "caution": "Some of these results are doubtful; see the notes after them.", "values": {"mean_surface_energy_J_per_m2": null, "work_function_eV": null}, "structure": {"cell": {"a": 5.741, "c": 6.994}, "sites": [["V", "4e", 0, 0, 0.2824], ["V", "8h", 0.2516, 0.2516, 0], ["Ga", "4d", 0, 0.5, 0.25], ["C", "2a", 0, 0, 0]], "relaxed_in": "r²SCAN", "starting_structure": "a calculated one from the Alexandria database", "slab": {"atoms": 27, "thickness_A": 12.2, "surface_cell": {"a": 5.36, "b": 5.36, "gamma": 98.5}}}, "ground_state": {"method": "r²SCAN", "program": "dft", "energy_above_hull_meV_per_atom": 62, "magnetic_order": "antiferromagnetic"}, "notes_on_the_results": {"notes": ["The slab, or the cell that it's set against, may not have kept the crystal's state of spins and orbitals. So its figures are unreliable, and none is given as a value.", "The remaining notes are on the crystal's structure and ground state.", "The crystal's relaxation began in space group Immm with 9 atoms in the primitive cell, and ended within 0.03 Å of the higher symmetry of space group I4/mmm.", "DFT often gives a metal weak moments that the real one lacks, so this one's may not be real."], "on_the_method": {"known_error": "None applies, since it gives no value."}}, "run_times": {"this_property": ["The learned potential PET-OMat, first guess at the structure, which DFT may not use (9 atoms): 10 s on 4 vCPUs (AMD EPYC).", "The learned potential PET-OMat, screening and relaxations of candidate slabs, 3 runs (at most 96 atoms): from 29 s (1 face) to 3.1 min (12 faces) on 16 vCPUs (AMD EPYC), summing to 4.4 min.", "r²SCAN relaxation in a fixed cell (27 atoms, 49 k-points, spin-polarised, cell with vacuum, 8 steps): 20 min on 16 vCPUs (AMD EPYC).", "r²SCAN relaxation in a fixed cell, 2 runs (27 atoms, 49 k-points, spin-polarised, cell with vacuum): 41 min (5 steps) and 45 min (9 steps) on 32 vCPUs (AMD EPYC).", "r²SCAN single point, 6 runs (spin-polarised): from 42 s (9 atoms, 1,936 k-points) to 5.0 min (27 atoms, 121 k-points, cell with vacuum) on 16 vCPUs (AMD EPYC), summing to 13 min.", "r²SCAN relaxation in a fixed cell, with its SCF unconverged, 2 runs (27 atoms, 49 k-points, spin-polarised, cell with vacuum): 17 min and 21 min (4 steps) on 16 vCPUs (AMD EPYC).", "Together these used 66 vCPU-hours.", "These runs were for 3 cuts of its faces together."]}}